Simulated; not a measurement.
{"formula": "K4BaV6O18", "space_group": "R3c", "property": "relaxed structure and formation energy", "method": {"name": "r²SCAN", "program": "dft", "known_error": "On oxides and halides in our tests, it missed measured formation enthalpies by 0.07 eV per atom and volumes by 1% on average. Its competing phases and elements may have used any of our builds. Put on one zero, their energies agreed within 0.13 meV per atom in nine of ten, but about one magnetic run in fifty ended in another state."}, "notes": ["The hull is built from a list of measured and predicted phases of these elements, in the same method. Most of those were relaxed by a learned potential and then loosely by DFT, which in a few left the potential's cell as it was.", "In our tests the cohesive energies of 22 transition metals missed by 0.4 eV per atom on average, and a compound carries its elements' errors in proportion.", "A label such as K1 counts that element's sites, in the structure's order.", "The formation energy is relative to bcc K, bcc Ba, bcc V and O₂ molecules.", "Our list of phases has no other structure of this formula, so none was compared.", "In a chromate or an alkali metal's vanadate, the gap in r²SCAN can be too wide, as four were by 15 to 23% in our tests."], "values": {"formation_energy_eV_per_atom": -2.635, "energy_above_hull_meV_per_atom": 4, "cohesive_energy_eV_per_atom": 5.55, "band_gap_eV": 3.43, "gap_is_direct": true, "least_direct_gap_eV": 3.43, "density_g_per_cm3": 2.95, "volume_Å3_per_atom": 17.21, "magnetic_order": "none", "dimensions_of_bonding": 3, "is_polar": true, "nearest_neighbours_Å": {"V–O": 1.64, "K–O": 2.74, "Ba–O": 2.77}, "neighbours": {"K1": "6 O (3 at 2.85 and 3 at 2.93 Å)", "K2": "9 O at 2.74 to 3.18 Å [1 more O at 3.60 Å]", "Ba": "12 O at 2.77 to 3.22 Å", "V1 and V2": "4 O at 1.64 to 1.79 Å [VO₄ tetrahedron, angles 105 to 114°]", "O1": "2 V at 1.78 Å (166° apart) and 2 K at 3.18 Å", "O2": "2 V at 1.78 and 1.79 Å (165° apart) and 1 K at 3.11 Å", "O3, O4 and O6": "1 V at 1.65 Å, 2 K at 2.74 to 2.95 Å and 1 Ba at 2.77 to 3.02 Å", "O5": "1 V at 1.64 Å, 2 K at 2.85 and 2.86 Å and 1 Ba at 3.22 Å"}, "shortest_distances_of_other_pairs_Å": {"V–V": 3.54, "Ba–V": 3.59, "K–V": 3.6}, "lowest_mixture_of_other_formulas": [{"formula": "KVO3", "space_group": "Pbcm", "share_of_atoms": 0.431, "formation_energy_eV_per_atom": -2.543, "structure_is_from": "the Materials Project"}, {"formula": "K3V5O14", "space_group": "P31m", "share_of_atoms": 0.379, "formation_energy_eV_per_atom": -2.544, "structure_is_from": "the Materials Project"}, {"formula": "Ba2V2O7", "space_group": "P-1", "share_of_atoms": 0.19, "formation_energy_eV_per_atom": -3.049, "structure_is_from": "the Materials Project"}], "energy_above_that_mixture_meV_per_atom": 4}, "structure": {"cell": {"a": 13.559, "c": 18.81}, "sites": [["K", "6a", 0, 0, 0], ["K", "18b", -0.0037, 0.4191, 0.0009], ["Ba", "6a", 0, 0, 0.2604], ["V", "18b", 0.0613, 0.2398, 0.1454], ["V", "18b", 0.1389, 0.4109, 0.5196], ["O", "18b", -0.004, 0.343, 0.4881], ["O", "18b", 0.0167, 0.4896, 0.2519], ["O", "18b", 0.0272, 0.1545, 0.8833], ["O", "18b", 0.1061, 0.5494, 0.3869], ["O", "18b", 0.1445, 0.0324, 0.1181], ["O", "18b", 0.1999, 0.4254, 0.9541]], "relaxed_in": "r²SCAN", "before_relaxation": {"source": "a calculated one from the Materials Project", "space_group": "R3c", "cell": {"a": 13.865, "c": 19.289}, "sites": [["K", "6a", 0, 0, 0], ["K", "18b", 0.0001, 0.419, 0.0038], ["Ba", "6a", 0, 0, 0.2552], ["V", "18b", 0.0615, 0.2464, 0.1446], ["V", "18b", 0.1444, 0.4181, 0.5203], ["O", "18b", 0.0005, 0.3451, 0.4929], ["O", "18b", 0.002, 0.4912, 0.2528], ["O", "18b", 0.0328, 0.153, 0.8815], ["O", "18b", 0.1063, 0.5502, 0.3841], ["O", "18b", 0.1497, 0.0284, 0.1121], ["O", "18b", 0.2038, 0.4313, 0.9532]]}}, "notes_on_the_results": {"notes": ["DFT reaches this structure both by itself and after a learned potential has taken the relaxation's first steps. No distortion of lower symmetry was looked for, except any that an order of spins or orbitals brings, so the crystal may be unstable against one.", "Through its 12 O, Ba shares edges with 6 V. Through its 4 O, each V shares an edge with 1 Ba, and corners with 2 V (V–O–V 165 to 166°). That count leaves out K.", "The relaxed crystal is itself among the listed phases, one from the Materials Project, and the Materials Project or the COD lists a sample in its space group.", "No moments survive from a start with parallel spins.", "The band gap is direct, at Γ."]}, "run_times": {"relaxation_and_ground_state": ["The learned potential PET-OMat, first guess at the structure, which DFT may not use (58 atoms): 19 s on 4 vCPUs (AMD EPYC).", "r²SCAN single point, 3 runs (58 atoms): from 15 s (50 k-points) to 39 s (3×3×3 k-mesh, spin-polarised) on 16 vCPUs (AMD EPYC), summing to 89 s.", "r²SCAN relaxation, 2 runs (58 atoms): 23 s (9 k-points, 6 steps) and 55 s (3×3×3 k-mesh, 9 steps) on 16 vCPUs (AMD EPYC).", "r²SCAN single point with band energies, 2 runs (58 atoms, 3×3×3 k-mesh): 17 s (bands at 3 k-points) and 22 s (bands at 24 k-points) on 16 vCPUs (AMD EPYC).", "Together these used 56 vCPU-minutes."]}}